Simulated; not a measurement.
{"formula": "AgH2As3O9", "space_group": "P-1", "property": "band gap under pressure", "method": {"name": "r²SCAN, from cells of slightly less and more volume with the shape and atoms relaxed, at 0 K", "program": "dft", "known_error": "In our tests of r²SCAN on nine mostly stiff crystals without moments, the gap's dE/d ln V was on average 1.0 eV from the measured one and its dE/dP 7 meV per GPa, though a soft crystal's error per GPa can be many times that."}, "notes": ["The remaining notes are on the crystal's structure and ground state.", "r²SCAN puts Cu's and Ag's filled d levels too high, so such a compound's gap is typically 0.8 to 1.5 eV too narrow, and can close."], "caution": "Some of these results are doubtful; see the notes after them.", "structure": {"cell": {"a": 7.197, "b": 7.673, "c": 7.914, "alpha": 110.82, "beta": 106.55, "gamma": 105.59}, "sites": [["Ag", "2i", 0.2012, 0.175, 0.4598], ["H", "2i", 0.1463, 0.8179, 0.8944], ["H", "2i", 0.3669, 0.6303, 0.5719], ["As", "2i", 0.1278, 0.6501, 0.3319], ["As", "2i", 0.3166, 0.1685, 0.0484], ["As", "2i", 0.3441, 0.564, 0.0234], ["O", "2i", 0.099, 0.8541, 0.4566], ["O", "2i", 0.1054, 0.5561, 0.8534], ["O", "2i", 0.1159, 0.9308, 0.8815], ["O", "2i", 0.1853, 0.316, 0.0016], ["O", "2i", 0.2174, 0.5319, 0.4637], ["O", "2i", 0.3073, 0.715, 0.2356], ["O", "2i", 0.405, 0.2095, 0.281], ["O", "2i", 0.4122, 0.4332, 0.8207], ["O", "2i", 0.4888, 0.8131, 0.0394]], "relaxed_in": "r²SCAN", "starting_structure": "a measured one from the Crystallography Open Database"}, "values": {"gap_slope_with_pressure_meV_per_GPa": -21.1, "gap_slope_with_log_volume_eV": 0.86, "least_direct_gap_slope_with_log_volume_eV": 0.97, "hydrostatic_bulk_modulus_GPa": 40.6}, "ground_state": {"method": "r²SCAN", "program": "dft", "energy_above_hull_meV_per_atom": 0, "band_gap_eV": 1.44, "magnetic_order": "none"}, "notes_on_the_results": {"notes": ["With 2% less and more volume (steps of 0.02 in ln V), and the shape and atoms relaxed, the pressure changes by +0.89 and −0.74 GPa, which is a bulk modulus of 40.6 GPa. Each 1% of volume changes a by 0.16%, b by 0.35% and c by 0.27%, and the angles too.", "The r²SCAN gap changes by −13 meV when squeezed and by +21 meV when stretched, so dE/d ln V is 0.86 eV and dE/dP is −21.1 meV per GPa. The two sides differ, so that slope is rough.", "The least direct gap changes by −16 meV when squeezed and by +23 meV when stretched, so its dE/d ln V is 0.97 eV and its dE/dP is −23.8 meV per GPa.", "A slope of under 1 eV in the volume is within the method's error, so even its sign is unsure."]}, "run_times": {"this_property": ["r²SCAN relaxation in a fixed cell, 11 runs (30 atoms, 120 k-points): from 70 s (2 steps) to 2.4 min (8 steps) on 16 vCPUs (Intel Xeon), summing to 18 min.", "r²SCAN single point with band energies, 3 runs (30 atoms, 36 k-points, bands at 38 k-points): 15 to 19 s each on 16 vCPUs (Intel Xeon), summing to 51 s.", "Together these used 5.0 vCPU-hours."]}}